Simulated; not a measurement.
{"formula": "TbH2", "space_group": "Fm-3m", "property": "plasma frequency and Fermi velocity", "method": {"name": "r²SCAN", "program": "Our DFT code and BoltzTraP2 26.3.1", "known_error": "In our tests on 28 metals, its plasma frequencies missed the measured ones by 13% in the median and were mostly too high, most of all in the magnets Fe and FeSn, at 1.7 and 2.6 times the measured."}, "notes": ["BoltzTraP2 interpolated the bands from 195 irreducible k-points. The sums over the Fermi surface are at 300 K, without spin–orbit coupling. The plasma frequency is Drude's, unscreened. All electrons are taken to have one mean free path λ, which isn't calculated. Correlations that make electrons heavier are left out.", "The remaining notes are on the crystal's structure and ground state.", "Tb is calculated as trivalent, with its 4f electrons held in the core, so their moment and levels are left out. Its PAW file is pslibrary's, regenerated with an added f projector that was set by agreement with VASP."], "structure": {"cell": {"a": 5.225}, "sites": [["Tb", "4a", 0, 0, 0], ["H", "8c", 0.25, 0.25, 0.25]], "relaxed_in": "r²SCAN", "starting_structure": "a measured one from the Crystallography Open Database"}, "values": {"plasma_frequency_eV": 4.76, "rms_fermi_velocity_1e5_m_per_s": 6.92, "resistivity_times_mean_free_path_1e-16_ohm_m2": 15.2}, "ground_state": {"method": "r²SCAN", "program": "our DFT code", "energy_above_hull_meV_per_atom": 0, "magnetic_order_without_4f_moments": "none"}, "run_times": {"this_property": ["Our DFT code, r²SCAN single point with band energies, 3 runs (3 atoms, 11×11×11 k-mesh): from 3 s (bands at 195 k-points) to 4 s (bands at 320 k-points) on 4 vCPUs (AMD EPYC), summing to 11 s.", "BoltzTraP2, band interpolation and Boltzmann transport, 2 runs (3 atoms, 1 band): 7 s (73 irreducible k-points) and 7 s (195 irreducible k-points) on 4 vCPUs (Intel Xeon).", "Together these used 1.7 vCPU-minutes."]}}